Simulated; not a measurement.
{"fragment": "SiH3SiHSiH3", "formula": "Si3H7", "covered_by": "Cl*, 6 in the cell, or 5.7 a nm²", "face": "δ-Ni₂Si(100)", "about": "Part of a network of reactions for the thermal atomic layer deposition of Ni2Si on itself. The slab was cut from the crystal at rev-vdW-DF2's lattice (a = 5.016, b = 3.715, c = 7.040 Å), and is 6.9 Å thick, with its lowest 44% of atoms held and Ni outermost. In rev-vdW-DF2 it had the lowest surface energy, by only 1 to 3%, of 57 endings of 9 low-index faces that aren't polar, each in its smallest cell, at chemical potentials midway between those of the film's equilibria with its two neighbouring solids. In rev-vdW-DF2's tests of this slab with Cl, CO and an adatom, a finer k-mesh than the energies' moved an energy of adsorption by up to 0.007 eV (0.5%), a wider cell (where the site was the same) by 0.009 eV (0.7%), and more held layers by 0.07 eV (5.0%), where the percentages are of those energies' mean size. The film is taken to be this form of the crystal, though it may grow in another, or be amorphous.", "method": "Plane-wave PAW DFT in our DFT code. rev-vdW-DF2 made the structures and vibrations, from starts that learned potentials proposed, and r²SCAN+rVV10, optB88-vdW and RPBE are single points on those structures. optB88-vdW is close kin to rev-vdW-DF2, so their agreement shows little. RPBE has no dispersion, so it binds large fragments too weakly, to the slab and to each other. A star marks what is adsorbed. Energies are electronic, with no zero-point energy unless they say so. PET-MAD ran with D3 dispersion. The slab is Ni48Si24, with its lowest 32 atoms held, in a cell of 1.05 nm² by 25 Å, with a dipole correction. Its k-mesh is 2×2 shifted for structures and 3×3 for energies, which are extrapolated from a Gaussian smearing of 0.2 eV. Each energy had a search for lower electronic states. rev-vdW-DF2's also tested for a magnet, and the other methods have spin only where it found one. In a bond or a structure the slab's atoms are marked (s) and the layer's (l), and z is from the slab's highest atom under the layer alone. Atoms count as bonded within 1.22 times the sum of their covalent radii plus 0.1 Å, and hollows of different stacking aren't told apart. Wavenumbers are with the slab held still, so by the reduced mass the stretch of a bond to one of its atoms is too low, by up to about half where that atom is much the lighter. The layer is held still too, so the stretch of a heavy atom's bond to one of its light atoms can be several times too low. The layer's copies are spectators, and whatever the equation names is added to them. Every structure has that same count, which stay whole on the slab but are arranged anew, and its energy is taken against the layer alone, as its own search arranged it, which needn't be the lowest way. What is added can squeeze the spectators into the rest of a small cell, which can cost more than on a wide face at this coverage. Only a metal atom that is added, bare or in a complex, may bond to spectators, and not if one of its ligands is their like. Any other bond to one counts as another species, and so as another step. Whether such a layer would form, or last at a process's temperature, isn't tested here.", "the_layer_alone_in_rev-vdW-DF2": {"copies_by_their_bonds": {"Cl to 2 Ni": 4, "Cl to 1 Ni and 1 Si": 2}}, "known_errors": ["Against 9 binding energies of H, O and small molecules on Ru, Rh and Ir, derived from measurements, the mean absolute error was 0.33 eV (29% of the mean size) in rev-vdW-DF2, 0.49 (43%) in r²SCAN+rVV10, 0.33 (29%) in optB88-vdW and 0.29 (25%) in RPBE. In rev-vdW-DF2, all of them were too strong. RPBE's error is mostly that of NH₃ and two alkanes, which it binds too weakly or not at all. In rev-vdW-DF2, 7 differences between them of over 0.2 eV (0.61 on average) were 25% off, and 100% had the right sign. So rev-vdW-DF2 missed our pass mark (0.2 eV and 25%, with differences under 50% off and 85% right in sign). Trends between faces are barely tested. No measured case had a halogen, a precursor or a large ligand, or was on Mo or a compound.", "That check is of clean faces. Among spectators only two values were checked, water's binding among O on Ru and CO's barrier to burning among O on Rh (with 0.44 of a layer, against the measured 0.5), and the mean absolute error was 0.18 eV (20% of the mean size) in rev-vdW-DF2, 0.33 (37%) in r²SCAN+rVV10, 0.18 (21%) in optB88-vdW and 0.27 (30%) in RPBE. These are too few for a pass.", "A lower arrangement may exist. A fragment that is no step's reactant has seldom had such a start.", "Of 161 random states and tops on covered faces, a search twice as long from another seed found one lower by over 0.1 eV for 29 (18%), by 1.12 eV at most, and only a higher one for 25. It found one for 1 of the 2 that had none.", "In 14 random cases with no spin in the narrower cells, VASP's r²SCAN+rVV10 gave the saddles' heights over their two ends within 0.008 eV of this program's on average (1.0% of their mean size), and 0.04 eV at worst."], "search": "The learned potential PET-MAD relaxed 64 starts, and then 32 changes to the lowest. One more had DFT's state on the clean face, held while the spectators settled. Some were set aside, as it bonded to a spectator (17 starts); it broke up (3 starts). Another learned potential relaxed the lowest again. DFT relaxed 6 of the proposed structures.", "reaction": "3 SiH4(g) → SiH3SiHSiH3* + 2.5 H2(g)", "its_energy_eV": {"covered": {"rev-vdW-DF2": -1.55, "r²SCAN+rVV10": -1.84, "optB88-vdW": -1.32, "RPBE": -0.03, "range": "1.81 eV, 153% of their mean size (0.52 eV without RPBE)", "signs": "too near zero to tell"}, "clean": {"rev-vdW-DF2": -3.85, "r²SCAN+rVV10": -4.4, "optB88-vdW": -3.27, "RPBE": -2.5}}, "rise_from_the_clean_face_eV": {"rev-vdW-DF2": 2.3, "r²SCAN+rVV10": 2.56, "optB88-vdW": 1.95, "RPBE": 2.47, "range": "0.61 eV, 26% of their mean size (0.61 eV without RPBE)", "signs": "agree"}, "in_rev-vdW-DF2": {"bonded": "Si to 2 Ni and 1 Si; H to 1 Ni (×3); Si to 2 Ni", "bonded_on_the_clean_face": "Si to 3 Ni; H to 1 Ni (×4); Si to 3 Ni and 3 Si; Si to 2 Ni", "bonds_to_the_slab_Å": {"Si5–Ni(s)": [2.29, 2.37], "Si5–Si(s)": [2.88], "H6–Ni(s)": [1.62], "Si7–Ni(s)": [2.36, 2.46], "H8–Ni(s)": [1.63], "H10–Ni(s)": [1.56]}, "own_bonds_Å": {"Si1–H2": 1.49, "Si1–H3": 1.49, "Si1–H4": 1.49, "Si1–Si5": 2.37, "Si5–H6": 1.62, "Si5–Si7": 2.37, "Si7–H8": 1.59, "Si7–H9": 1.5, "Si7–H10": 1.68}, "bader_charge_e": 0.29, "bader_charges_e": {"Si1": 2.08, "Si5": 0.6, "Si7": 1.55}, "work_function_eV": {"the_layer_alone": 5.86, "with_it": 5.2}, "wavenumbers_cm-1": "52 71 114 130 146 188 211 229 347 390 401 439 453 490 506 620 651 824 903 911 1197 1228 1372 1561 1578 1616 2103 2145 2161 2186", "to_the_nearest_spectators_Å": ["H8–Cl(l) 2.47", "H6–Cl(l) 2.54", "H10–Cl(l) 3.24"], "structure_Å": "Si1 0.00 0.00 3.56; H2 0.42 -0.98 4.61; H3 -1.49 0.04 3.48; H4 0.55 1.35 3.89; Si5 0.94 -0.69 1.51; H6 1.75 0.62 0.98; Si7 2.78 -2.18 1.61; H8 4.05 -1.53 0.92; H9 3.36 -2.38 2.98; H10 3.03 -3.81 1.32; Si(s) 1.58 -1.66 -1.13; Ni(s) 1.14 0.51 -0.52; Ni(s) -0.58 -1.29 -0.10; Ni(s) 3.79 -1.98 -0.62; Ni(s) 2.13 -3.81 0.05; Cl(l) 5.83 0.10 1.45; Cl(l) 3.04 2.75 1.46; Cl(l) 6.02 -5.04 1.51"}, "doubts": ["Some of these results are doubtful; see the notes after them."], "notes_on_the_results": {"doubts": ["SiH3SiHSiH3* on the clean face is 0.74 eV higher in rev-vdW-DF2 in the lowest pose found with no bond past the usual limit.", "In rev-vdW-DF2 1 of 7 starts of SiH3SiHSiH3* on the clean face didn't stay as they were. The lowest of those became 2 SiH3* + SiH*, 0.01 eV above the given state, which may be short-lived."]}, "run_times": ["a search for a fragment's layers with the learned potential PET-MAD (86 atoms): 2,637 s on 16 vCPUs (AMD EPYC).", "anneals by molecular dynamics, and relaxations with a learned potential, and not DFT (78 atoms): 63 s on one shared H100.", "relaxations with a learned potential, and not DFT, 2 runs (78 to 88 atoms): 1 s each on one shared H100.", "rev-vdW-DF2 relaxation of a slab in our DFT code, 10 runs (78 to 88 atoms): 54 to 164 s each on 16 vCPUs (AMD EPYC, Intel Xeon).", "rev-vdW-DF2 single point on a slab in our DFT code, with a search for lower electronic states, 5 runs (78 to 88 atoms): 24 to 356 s each on 16 vCPUs (AMD EPYC, Intel Xeon).", "a search for a fragment's poses with the learned potential PET-MAD (82 atoms): 769 s on 16 vCPUs (AMD EPYC).", "a search for a fragment's poses among spectators with the learned potential PET-MAD (88 atoms): 386 s on 16 vCPUs (AMD EPYC).", "a search for spectators' places around a held fragment with the learned potential PET-MAD (88 atoms): 158 s on 16 vCPUs (Intel Xeon).", "r²SCAN+rVV10 single point on a slab in our DFT code, with a search for lower electronic states, 2 runs (78 to 88 atoms): 133 to 211 s each on 16 vCPUs (AMD EPYC).", "optB88-vdW single point on a slab in our DFT code, with a search for lower electronic states, 2 runs (78 to 88 atoms): 68 to 85 s each on 16 vCPUs (AMD EPYC, Intel Xeon).", "RPBE single point on a slab in our DFT code, with a search for lower electronic states, 2 runs (78 to 88 atoms): 35 to 40 s each on 16 vCPUs (AMD EPYC, Intel Xeon).", "rev-vdW-DF2 force constants of an adsorbate by finite differences in our DFT code, 2 runs (88 atoms): 393 to 487 s each on 16 vCPUs (AMD EPYC)."]}